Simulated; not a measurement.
{"formula": "Ca2ZnMoN4", "space_group": "Pmn2_1", "property": "effective masses", "method": {"name": "r²SCAN without spin–orbit coupling or phonons, as the bare bands' conductivity masses, averaged over each edge's carriers at 300 K", "program": "The DFT code and BoltzTraP2 26.3.1", "known_error": "We have no test on bands as narrow as its holes', whose masses depend strongly on the functional, and whose real carriers often hop as small polarons, while in our tests the electrons' masses of 12 semiconductors were 8% off HSE06's."}, "notes": ["A carrier's mass is the harmonic mean over directions.", "The distance to the next band is the least at one k-point, among the states within 0.1 eV of the edge.", "Coordinates of k are in the reciprocal axes of the conventional cell.", "The remaining notes are on the crystal's structure and ground state.", "The gap in r²SCAN is typically 20 to 30% too narrow, by our tests."], "values": {"electron_mass_mₑ": 2.3, "electron_masses_by_direction_mₑ": {"along a": 1.3, "along c": 3.7, "along b": 3.7}, "electron_density_of_states_mass_mₑ": 4.3, "effective_density_of_conduction_states_at_300_K_per_cm3": 2.3e+20, "conduction_bottom_at": "near k = (0, 0.3, 0)", "distance_to_the_next_conduction_band_eV": 0.26, "hole_mass_mₑ": 4.4, "hole_masses_by_direction_mₑ": {"along b": 3.0, "along c": 5.8, "along a": 5.9}, "hole_density_of_states_mass_mₑ": 6.6, "effective_density_of_valence_states_at_300_K_per_cm3": 4.3e+20, "valence_top_at": "zone-boundary point k = (0.5, 0.5, 0)", "distance_to_the_next_valence_band_eV": 0.0}, "structure": {"cell": {"a": 6.979, "b": 6.316, "c": 5.451}, "sites": [["Ca", "4b", 0.2477, 0.1837, 0], ["Zn", "2a", 0, 0.3357, 0.4855], ["Mo", "2a", 0, 0.661, 0.9794], ["N", "2a", 0, 0.3984, 0.1231], ["N", "2a", 0, 0.6223, 0.6465], ["N", "4b", 0.2296, 0.8106, 0.0518]], "relaxed_in": "r²SCAN", "starting_structure": "a calculated one from the Alexandria database"}, "ground_state": {"method": "r²SCAN", "program": "dft", "energy_above_hull_meV_per_atom": 41, "magnetic_order": "none"}, "notes_on_the_results": {"notes": ["Two bands meet at the valence top."]}, "run_times": {"this_property": ["r²SCAN single point with band energies, 5 runs (16 atoms, 48 k-points): from 12 s (bands at 54 k-points) to 35 s (bands at 320 k-points) on 16 vCPUs (AMD EPYC), summing to 1.8 min.", "r²SCAN single point with band energies, 2 runs (16 atoms, 48 k-points): 13 s (bands at 1 k-point) and 28 s (bands at 28 k-points) on 4 vCPUs (AMD EPYC).", "BoltzTraP2, band interpolation and Boltzmann transport (16 atoms, 6 bands, 571 irreducible k-points): 25 s on 4 vCPUs (AMD EPYC).", "Together these used 34 vCPU-minutes."]}}